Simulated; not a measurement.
{"formula": "SrCaAgTe3", "space_group": "Cmcm", "property": "band gap", "method": {"name": "HSE06, without phonons or spin–orbit coupling", "program": "dft", "known_error": "In our tests HSE06 closed several narrow gaps, of up to 0.3 eV, and an optical one of 0.75 eV. A zero can also be false where the real crystal has a lower symmetry."}, "notes": ["The calculation keeps the crystal's symmetry, so it could miss a gap that needs orbitals or charges to order, or atoms to pair."], "values": {"band_gap_eV": 0.0, "band_gap_with_spin_orbit_eV": null}, "structure": {"cell": {"a": 4.405, "b": 14.72, "c": 11.45}, "sites": [["Ag", "4c", 0, 0.4709, 0.25], ["Sr", "4c", 0, 0.7574, 0.25], ["Ca", "4a", 0, 0, 0], ["Te", "4c", 0, 0.0859, 0.25], ["Te", "8f", 0, 0.3518, 0.0615]], "relaxed_in": "r²SCAN+rVV10", "starting_structure": "a calculated one from the Alexandria database"}, "ground_state": {"method": "r²SCAN+rVV10", "program": "dft", "energy_above_hull_meV_per_atom": 106, "band_gap_eV": 0.0, "band_gap_with_spin_orbit_eV": 0.0, "magnetic_order": "none"}, "notes_on_the_results": {"notes": ["HSE06 with spin–orbit coupling wasn't run, since so plain a metal would have no gap with it either."]}, "run_times": {"this_property": ["HSE06 single point with band energies (12 atoms, 48 k-points, bands at 2 k-points): 39 s on 16 vCPUs (Intel Xeon).", "HSE06 single point (12 atoms, 48 k-points): 33 s on 16 vCPUs (Intel Xeon).", "Together these used 19 vCPU-minutes."]}}